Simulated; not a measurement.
{"fragment": "AlH(N(CH3)2)2", "formula": "AlC4H13N2", "face": "θ-CuAl₂(101)", "about": "Part of a network of reactions for the thermal atomic layer deposition of CuAl2 on itself. The slab was cut from the crystal at rev-vdW-DF2's lattice (a = 6.044, c = 4.870 Å), and is 6.3 Å thick, with its lowest 42% of atoms held and Al and Cu outermost. In rev-vdW-DF2 its surface energy is 20% above that of the lowest face that was tried, (001), at chemical potentials midway between those of the film's equilibria with its two neighbouring solids. In rev-vdW-DF2's tests of this slab with Cl, CO and an adatom, a finer k-mesh than the energies' moved an energy of adsorption by up to 0.03 eV (2.5%), a wider cell (where the site was the same) by 0.01 eV (1.1%), and more held layers by 0.11 eV (10.4%), where the percentages are of those energies' mean size. By rev-vdW-DF2's static energies this ending would take up more Al even at the film's Al-poor limit, so a lone fragment here binds to a face that would probably be partly covered. The film is taken to be this form of the crystal, though it may grow in another, or be amorphous.", "method": "Plane-wave PAW DFT. rev-vdW-DF2 made the structures and vibrations, from starts that learned potentials proposed, and r²SCAN+rVV10, optB88-vdW and RPBE are single points on those structures. optB88-vdW is close kin to rev-vdW-DF2, so their agreement shows little, and RPBE has no dispersion, so it binds large fragments too weakly. A star marks what is adsorbed. Each fragment is alone in its cell on a clean face, where a film that grows is crowded and rough. Energies are electronic, with no zero-point energy unless they say so. The slab is Al48Cu24, with its lowest 30 atoms held, in a cell of 1.41 nm² by 22.5 Å, with a dipole correction. Its k-mesh is 2×2 shifted for structures and 3×3 shifted for energies, which are extrapolated from a Gaussian smearing of 0.2 eV. Each energy had a search for lower electronic states. rev-vdW-DF2's also tested for a magnet, and the other methods have spin only where it found one. Free molecules and solids were relaxed in rev-vdW-DF2 too, in cells and meshes of their own, and each method has one cutoff for them and the slab. Atoms count as bonded within 1.22 times the sum of their covalent radii plus 0.1 Å, and hollows of different stacking aren't told apart. Wavenumbers are with the slab held still, so by the reduced mass the stretch of a bond to one of its atoms is too low, by up to about half where that atom is much the lighter.", "search": "The learned potential PET-MAD relaxed 112 starts, which were made by docking it at random sites. It then tried 96 changes to the lowest. Another learned potential relaxed 144 more starts. DFT relaxed 5 of the proposed structures.", "known_errors": ["Against 9 binding energies of H, O and small molecules on Ru, Rh and Ir, derived from measurements, the mean absolute error was 0.33 eV (29% of the mean size) in rev-vdW-DF2, 0.49 (43%) in r²SCAN+rVV10, 0.33 (29%) in optB88-vdW and 0.29 (25%) in RPBE. In rev-vdW-DF2, all of them were too strong. RPBE's error is mostly that of NH₃ and two alkanes, which it binds too weakly or not at all. In rev-vdW-DF2, 7 differences between them of over 0.2 eV (0.61 on average) were 25% off, and 100% had the right sign. So rev-vdW-DF2 missed our pass mark (0.2 eV and 25%, with differences under 50% off and 85% right in sign). Trends between faces are barely tested. No measured case had a halogen, a precursor or a large ligand, or was on Mo or a compound.", "In all 26 whole reactions that were checked against tabulated enthalpies (of metal halides, carbonyls and RuO₄), all four methods put the way from the gaseous precursor to the film too far uphill, by a mean 1.6 to 1.9 eV a molecule (47% to 57% of the mean size). Their spread doesn't show this error, and how it's shared among the steps is unknown.", "A random 75 early fragments were searched again, about three times as hard and from another seed. In rev-vdW-DF2 that found a state over 0.1 eV lower (3% of a mean formation energy) in 6 of them, by at most 0.8 eV. The larger ones among them had had about 50 to 65 starts on PET-MAD, where later ones have 112."], "first_starts_that_became_something_else_on_PET-MAD": {"Al(N(CH3)2)2* + H*": 6}, "adsorption_energy_eV": {"reaction": "AlH(N(CH3)2)2(g) → AlH(N(CH3)2)2*", "rev-vdW-DF2": -2.34, "r²SCAN+rVV10": -2.7, "optB88-vdW": -2.41, "RPBE": -0.87, "range": "1.83 eV, 88% of their mean size (0.36 eV without RPBE)", "signs": "agree"}, "formation_energy_eV": {"reaction": "Al(solid) + 4 CH4(g) + 2 NH3(g) → AlH(N(CH3)2)2* + 4.5 H2(g)", "rev-vdW-DF2": 1.31, "r²SCAN+rVV10": 1.53, "optB88-vdW": 0.97, "RPBE": 3.69, "range": "2.72 eV, 145% of their mean size (0.56 eV without RPBE)", "signs": "agree"}, "desorption": {"about": "Whole, by detailed balance with an ideal gas, assuming that every collision sticks with no barrier, on 15 sites a nm². It may react sooner. The adsorbate's atoms vibrate harmonically on a rigid slab, with imaginary modes and those under 50 cm⁻¹ raised to that, which understates the entropy of what is loosely bound.", "°C": [200, 300, 400], "rev-vdW-DF2_zero_point_change_on_adsorbing_eV": 0.06, "free_energy_of_adsorption_at_10_Pa_eV": {"rev-vdW-DF2": [-0.79, -0.48, -0.17], "r²SCAN+rVV10": [-1.15, -0.84, -0.53], "optB88-vdW": [-0.86, -0.54, -0.24], "RPBE": [0.68, 0.99, 1.3]}, "log10_rate_constant_per_s": {"rev-vdW-DF2": [-4.5, -0.4, 2.5], "r²SCAN+rVV10": [-8.4, -3.5, -0.2], "optB88-vdW": [-5.2, -1.0, 2.0], "RPBE": [11.2, 12.6, 13.5], "range": [19.6, 16.1, 13.7], "range_without_RPBE": [3.9, 3.1, 2.7]}}, "in_rev-vdW-DF2": {"bonded": "Al to 2 Al and 1 Cu; N to 1 Al (×2)", "bonds_to_the_slab_Å": {"Al1–Cu(s)": [2.42], "Al1–Al(s)": [2.85, 2.98], "N6–Al(s)": [1.98], "N15–Al(s)": [2.07]}, "own_bonds_Å": {"Al1–N6": 2.01, "C2–N6": 1.48, "N6–C7": 1.49, "Al1–N15": 1.96, "C11–N15": 1.48, "N15–C16": 1.48, "Al1–H20": 1.6}, "bader_charge_e": -0.35, "bader_charges_e": {"Al1": 2.16, "C2": 0.29, "N6": -1.5, "C7": 0.27, "C11": 0.27, "N15": -1.49, "C16": 0.29}, "work_function_eV": {"clean": 4.6, "with_it": 3.93}, "d_band_centre_of_the_bonded_atoms_when_clean_eV": -3.3, "largest_move_of_a_slab_atom_Å": 0.59, "wavenumbers_cm-1": "56 80 101 152 156 177 190 195 210 231 239 257 267 276 293 337 361 401 433 481 527 569 635 871 878 1013 1017 1071 1077 1080 1087 1134 1139 1195 1203 1379 1386 1405 1412 1413 1421 1426 1430 1435 1445 1451 1458 1817 2881 2894 2901 2903 2943 2950 2958 2960 2969 2982 2995 3027", "poses_and_their_eV_above_it_on_the_structures_mesh": [["Al to 2 Al and 1 Cu; N to 1 Al (×2)", 0.0], ["Al to 1 Al and 1 Cu; N to 1 Al (×2)", 0.03], ["Al to 2 Al and 1 Cu; N to 1 Al (×2)", 0.11], ["Al to 3 Al and 1 Cu; N to 1 Al (×2)", 0.13], ["Al to 4 Al and 1 Cu; N to 1 Al (×2); H to 1 Cu", 0.28]], "structure_Å": "Al1 0.00 0.00 1.95; C2 2.40 -1.81 2.48; H3 2.39 -1.50 3.54; H4 2.77 -2.85 2.42; H5 3.11 -1.18 1.93; N6 1.05 -1.71 1.89; C7 0.19 -2.75 2.52; H8 -0.84 -2.68 2.14; H9 0.57 -3.76 2.29; H10 0.16 -2.61 3.62; C11 0.35 2.73 2.49; H12 -0.64 2.80 2.00; H13 0.88 3.68 2.32; H14 0.18 2.60 3.57; N15 1.13 1.60 1.94; C16 2.39 1.53 2.72; H17 2.88 2.52 2.72; H18 3.09 0.82 2.28; H19 2.19 1.24 3.77; H20 -0.87 -0.04 3.29; Al(s) 1.32 1.70 -0.11; Cu(s) -0.70 0.04 -0.37; Al(s) 0.95 -1.76 -0.08"}, "run_times": ["a search for a fragment's poses with the learned potential PET-MAD (92 atoms): 804 s on 16 vCPUs (AMD EPYC).", "relaxations with a learned potential, and not DFT (92 atoms): 29 s on one shared H100.", "rev-vdW-DF2 relaxation of a slab, 6 runs (72 to 92 atoms): 53 to 415 s each on 16 vCPUs (AMD EPYC, Intel Xeon).", "rev-vdW-DF2 single point on a slab, with a search for lower electronic states, 4 runs (72 to 92 atoms): 18 to 639 s each on 16 vCPUs (AMD EPYC, Intel Xeon).", "r²SCAN+rVV10 single point on a slab, with a search for lower electronic states, 2 runs (72 to 92 atoms): 152 to 203 s each on 16 vCPUs (AMD EPYC, Intel Xeon).", "optB88-vdW single point on a slab, with a search for lower electronic states, 2 runs (72 to 92 atoms): 28 to 73 s each on 16 vCPUs (AMD EPYC, Intel Xeon).", "RPBE single point on a slab, with a search for lower electronic states, 2 runs (72 to 92 atoms): 21 to 67 s each on 16 vCPUs (AMD EPYC, Intel Xeon).", "rev-vdW-DF2 force constants of an adsorbate by finite differences in the DFT code, 4 runs (92 atoms): 346 to 674 s each on 16 vCPUs (AMD EPYC, Intel Xeon)."]}